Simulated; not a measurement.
{"material": "amorphous Ta₀.₉Ga₀.₁O₂.₄ on GaN", "family": "amorphous insulators on GaN and silicon carbide", "design": {"channel": "GaN", "host": "Ta", "guest": "Ga", "share": 0.1, "nitrogen": 0}, "what": "one cell of amorphous Ta₀.₉Ga₀.₁O₂.₄", "formula": "Ga3Ta27O72", "method": "Quenched from the melt with the learned potential PET-MAD, which also gave the vibrations, and relaxed with its cell in r²SCAN (our DFT code). The gap with vibrations is from one snapshot, so its difference from the gap at rest is noisy. A gap is at Γ. It passes over one filled level for every 20 anions, and up to as many empty ones that are spread over fewer than ten atoms. The optical permittivity is from r²SCAN in VASP.", "check_against_measurements": {"summary": "Barriers for holes were compared with 18 photoemission values from three groups, mostly of simple oxides on GaN. A change of insulator within one group's values was 0.63 eV off, against 1.03 eV for predicting no change, but among the metal oxides alone it was hardly better than predicting no change. Barriers for electrons failed the same check (1.6 eV off, no better than no change), and oxynitrides, the interface's own dipole and the other properties are unchecked.", "properties": {"barrier for holes": {"bar": "missed, with an error in a change of 0.63 eV, where 0.5 was allowed and predicting no change gives 1.03", "least_change_taken_as_resolved": "0.65 eV"}}, "failed": {"barrier for electrons": "an error in a change of 1.63 eV, against a bar of 0.50 and 1.60 for predicting no change"}}, "known_limit": "Against 12 measured cases on GaN and SiC, ten of this method's conduction edges were within about 0.8 eV, as often high as low. MgO's was about 3 eV too low, and that of an oxide of Al and Ti 1.5 eV too high. So a change in the barrier for electrons between insulators was no better than predicting none.", "caveats": ["By our own rule, a cell is partly crystallised if its cations' strongest Bragg peak is over half a perfect crystal's. Glassy ones have 0.15 to 0.4 of it, and some lie between.", "The hybrid's gaps of these glasses can miss those of real films by about 2 eV either way. Silica's is 9.9 eV against a measured 8.9 (Afanas'ev and Stesmans, 2000), and MgO's barriers on GaN are 2.3 eV for holes and 0.1 for electrons, against a measured 1.2 and 2.8 (Supardan and colleagues, 2019)."], "quench_ps": 14.4, "partly_crystallised": false, "density_g_cm3": 6.708, "optical_permittivity_zz": 3.943, "gap_ev": {"r2scan": 4.006, "hse06": 5.068, "dielectric_dependent_pbe0": 5.869, "dielectric_dependent_pbe0_with_vibrations": 5.577}, "cations": {"Ga": {"anions_around": 4.0, "median_bond_angstrom": 1.826}, "Ta": {"anions_around": 5.593, "median_bond_angstrom": 1.939}}, "largest_force_left_ev_angstrom": 0.035, "structure_from_learned_potential": {"lattice_angstrom": [[11.567, 0.0, 0.0], [0.0, 11.567, 0.0], [0.0, 0.0, 11.567]], "sites_fractional": [["Ga", 0.9604, 0.8666, 0.5475], ["O", 0.6936, 0.3435, 0.601], ["Ta", 0.4024, 0.9098, 0.0858], ["O", 0.0058, 0.2374, 0.6565], ["Ta", 0.1538, 0.2429, 0.7996], ["O", 0.5129, 0.7852, 0.038], ["O", 0.0653, 0.1054, 0.8238], ["Ta", 0.3056, 0.7822, 0.8146], ["O", 0.7056, 0.687, 0.0211], ["O", 0.2425, 0.8293, 0.4516], ["O", 0.825, 0.2135, 0.8157], ["Ta", 0.6667, 0.8079, 0.1241], ["O", 0.4524, 0.0764, 0.3351], ["O", 0.0469, 0.7382, 0.5373], ["O", 0.6238, 0.043, 0.7605], ["Ta", 0.0114, 0.6514, 0.9207], ["Ta", 0.0211, 0.9359, 0.8348], ["Ta", 0.8211, 0.4513, 0.5859], ["Ga", 0.7111, 0.7283, 0.6102], ["Ta", 0.7076, 0.0399, 0.8998], ["O", 0.4456, 0.4016, 0.4365], ["O", 0.0617, 0.9139, 0.2427], ["O", 0.1599, 0.4943, 0.5937], ["O", 0.4937, 0.3265, 0.8691], ["O", 0.7701, 0.3368, 0.0071], ["O", 0.851, 0.4242, 0.7455], ["O", 0.6175, 0.246, 0.3943], ["O", 0.9271, 0.518, 0.9594], ["O", 0.2662, 0.2393, 0.9095], ["Ta", 0.1047, 0.3242, 0.5312], ["O", 0.4462, 0.5743, 0.2736], ["O", 0.3309, 0.8893, 0.2214], ["Ta", 0.6033, 0.0848, 0.2772], ["Ta", 0.9002, 0.124, 0.7023], ["O", 0.4112, 0.1019, 0.8095], ["O", 0.2172, 0.2664, 0.6521], ["O", 0.2093, 0.0514, 0.3475], ["Ta", 0.3152, 0.4866, 0.3683], ["Ta", 0.8615, 0.2181, 0.1094], ["O", 0.7992, 0.1047, 0.5823], ["Ta", 0.7084, 0.3536, 0.3006], ["O", 0.3061, 0.4742, 0.8072], ["O", 0.3993, 0.8845, 0.739], ["Ta", 0.1984, 0.6884, 0.5095], ["O", 0.3052, 0.4304, 0.2153], ["O", 0.0225, 0.7195, 0.0814], ["O", 0.8553, 0.3356, 0.2343], ["O", 0.8014, 0.8475, 0.5537], ["O", 0.7056, 0.0073, 0.3655], ["Ta", 0.5405, 0.3263, 0.5491], ["O", 0.5859, 0.1304, 0.9678], ["O", 0.4457, 0.2897, 0.0924], ["O", 0.693, 0.1971, 0.1955], ["O", 0.6743, 0.8933, 0.9529], ["O", 0.9624, 0.9764, 0.434], ["Ta", 0.1634, 0.5336, 0.7499], ["O", 0.6086, 0.6747, 0.5031], ["O", 0.5769, 0.9511, 0.5696], ["O", 0.9645, 0.4122, 0.5178], ["Ta", 0.4696, 0.476, 0.8242], ["Ta", 0.4758, 0.0293, 0.6721], ["O", 0.6199, 0.5554, 0.8474], ["O", 0.4613, 0.8417, 0.3933], ["O", 0.1819, 0.5903, 0.3795], ["O", 0.8565, 0.9973, 0.8197], ["O", 0.0538, 0.2036, 0.4316], ["O", 0.7475, 0.4512, 0.4206], ["O", 0.219, 0.3618, 0.4226], ["Ta", 0.5993, 0.7096, 0.8897], ["O", 0.4509, 0.5144, 0.003], ["Ta", 0.4338, 0.1884, 0.9495], ["Ga", 0.7205, 0.982, 0.5223], ["O", 0.995, 0.9707, 0.6651], ["Ta", 0.8812, 0.3665, 0.8991], ["O", 0.0358, 0.963, 0.0004], ["Ta", 0.507, 0.6915, 0.3842], ["O", 0.0836, 0.39, 0.8203], ["O", 0.175, 0.6435, 0.8988], ["O", 0.2455, 0.6797, 0.6814], ["Ta", 0.0478, 0.0674, 0.3377], ["O", 0.4943, 0.4383, 0.6643], ["O", 0.1586, 0.8649, 0.7942], ["Ta", 0.3393, 0.9628, 0.3971], ["O", 0.9763, 0.2686, 0.9982], ["O", 0.8085, 0.6065, 0.6048], ["O", 0.9633, 0.1273, 0.2099], ["O", 0.3712, 0.6273, 0.4705], ["O", 0.437, 0.6748, 0.8393], ["O", 0.6114, 0.4351, 0.2018], ["O", 0.3076, 0.8426, 0.9691], ["Ta", 0.9802, 0.8688, 0.1187], ["O", 0.3549, 0.0133, 0.5481], ["O", 0.9419, 0.7927, 0.8747], ["Ta", 0.4553, 0.442, 0.1414], ["O", 0.8201, 0.8656, 0.1551], ["O", 0.6588, 0.7671, 0.754], ["O", 0.807, 0.088, 0.0312], ["O", 0.4891, 0.1881, 0.6048], ["O", 0.3766, 0.0635, 0.0504], ["O", 0.6211, 0.731, 0.2567], ["O", 0.5721, 0.9599, 0.164], ["O", 0.0135, 0.6021, 0.7622]]}, "structure_after_r2scan": {"lattice_angstrom": [[11.561, -0.286, -0.022], [-0.286, 11.558, -0.125], [-0.022, -0.125, 11.58]], "sites_fractional": [["Ga", 0.9587, 0.8577, 0.5434], ["O", 0.6906, 0.3405, 0.5972], ["Ta", 0.4041, 0.9155, 0.0896], ["O", 0.0054, 0.2395, 0.6658], ["Ta", 0.1568, 0.2467, 0.8006], ["O", 0.5081, 0.7891, 0.0432], ["O", 0.0685, 0.1037, 0.8194], ["Ta", 0.3047, 0.784, 0.8152], ["O", 0.6955, 0.6942, 0.0248], ["O", 0.2369, 0.8206, 0.4467], ["O", 0.8228, 0.199, 0.8193], ["Ta", 0.6627, 0.8165, 0.1288], ["O", 0.4521, 0.072, 0.3399], ["O", 0.0416, 0.7299, 0.5342], ["O", 0.6241, 0.0446, 0.7595], ["Ta", 0.0161, 0.6498, 0.9219], ["Ta", 0.0207, 0.9327, 0.8352], ["Ta", 0.8211, 0.4486, 0.589], ["Ga", 0.7088, 0.7218, 0.6146], ["Ta", 0.7103, 0.0464, 0.8974], ["O", 0.4411, 0.4012, 0.4337], ["O", 0.0594, 0.9188, 0.2335], ["O", 0.1594, 0.4952, 0.5922], ["O", 0.4971, 0.3316, 0.8686], ["O", 0.7737, 0.3322, 0.0059], ["O", 0.8503, 0.4153, 0.7468], ["O", 0.6133, 0.2498, 0.3873], ["O", 0.931, 0.5157, 0.9609], ["O", 0.2721, 0.2402, 0.9067], ["Ta", 0.1019, 0.3223, 0.5343], ["O", 0.4459, 0.5759, 0.2733], ["O", 0.326, 0.8917, 0.2212], ["Ta", 0.604, 0.0927, 0.2862], ["Ta", 0.905, 0.1149, 0.7039], ["O", 0.4148, 0.1047, 0.8063], ["O", 0.2171, 0.2702, 0.652], ["O", 0.2066, 0.0503, 0.356], ["Ta", 0.3116, 0.4819, 0.3659], ["Ta", 0.8695, 0.2207, 0.1147], ["O", 0.8068, 0.0968, 0.5811], ["Ta", 0.7116, 0.3594, 0.2944], ["O", 0.3079, 0.4749, 0.8014], ["O", 0.4003, 0.8862, 0.738], ["Ta", 0.1912, 0.679, 0.5068], ["O", 0.3058, 0.4244, 0.2118], ["O", 0.0336, 0.719, 0.081], ["O", 0.86, 0.3488, 0.2295], ["O", 0.7981, 0.8402, 0.5487], ["O", 0.7058, 0.0116, 0.3657], ["Ta", 0.5355, 0.3286, 0.546], ["O", 0.591, 0.1377, 0.9637], ["O", 0.4526, 0.2929, 0.0914], ["O", 0.7011, 0.1998, 0.1988], ["O", 0.6672, 0.8981, 0.9498], ["O", 0.9607, 0.9651, 0.4296], ["Ta", 0.1658, 0.5342, 0.7506], ["O", 0.6036, 0.6716, 0.5056], ["O", 0.5758, 0.9548, 0.5652], ["O", 0.9626, 0.4056, 0.5218], ["Ta", 0.472, 0.4785, 0.8243], ["Ta", 0.4765, 0.0297, 0.6686], ["O", 0.6179, 0.5668, 0.8444], ["O", 0.4555, 0.8406, 0.3954], ["O", 0.1754, 0.5783, 0.3765], ["O", 0.858, 0.9893, 0.8215], ["O", 0.047, 0.1951, 0.4414], ["O", 0.752, 0.4512, 0.4219], ["O", 0.2132, 0.3563, 0.421], ["Ta", 0.5963, 0.7226, 0.8909], ["O", 0.4517, 0.5158, 0.0028], ["Ta", 0.4396, 0.1895, 0.9477], ["Ga", 0.7222, 0.9737, 0.5187], ["O", 0.9932, 0.9628, 0.6641], ["Ta", 0.8838, 0.3604, 0.899], ["O", 0.0408, 0.9704, 0.998], ["Ta", 0.505, 0.694, 0.3861], ["O", 0.0871, 0.3921, 0.8246], ["O", 0.1816, 0.6438, 0.8973], ["O", 0.244, 0.6814, 0.6789], ["Ta", 0.0465, 0.0627, 0.3384], ["O", 0.4959, 0.4384, 0.6632], ["O", 0.1562, 0.8613, 0.7972], ["Ta", 0.3338, 0.9577, 0.3976], ["O", 0.9801, 0.2701, 0.999], ["O", 0.8045, 0.603, 0.6146], ["O", 0.9656, 0.1345, 0.2156], ["O", 0.3648, 0.6254, 0.4684], ["O", 0.4347, 0.6814, 0.8412], ["O", 0.6146, 0.4432, 0.2035], ["O", 0.3097, 0.8485, 0.9679], ["Ta", 0.9819, 0.8664, 0.1075], ["O", 0.3511, 0.0074, 0.5499], ["O", 0.9403, 0.7887, 0.8868], ["Ta", 0.4571, 0.4458, 0.1408], ["O", 0.823, 0.8675, 0.1472], ["O", 0.6579, 0.7744, 0.753], ["O", 0.8071, 0.0903, 0.0342], ["O", 0.4872, 0.1881, 0.6], ["O", 0.3817, 0.0677, 0.0511], ["O", 0.622, 0.7421, 0.2634], ["O", 0.5715, 0.9661, 0.1658], ["O", 0.0165, 0.601, 0.7622]]}, "run_times": ["r²SCAN and HSE06 on the channel's crystal in our DFT code (4 atoms): 11 s on 16 vCPUs (Intel Xeon).", "melt, quench and vibrations of the glass with PET-MAD, 6 runs (102 atoms): 1,835 to 2,426 s each on 4 vCPUs (AMD EPYC).", "r²SCAN relaxation of the glass in our DFT code, 6 runs (102 atoms): 229 to 603 s each on 16 vCPUs (AMD EPYC).", "levels of the glass in our DFT code, once with HSE06 and twice with dielectric-dependent PBE0, 6 runs (102 atoms): 253 to 460 s each on 16 vCPUs (AMD EPYC, Intel Xeon).", "melt and quench of the insulator on the channel with PET-MAD, 10 runs (279 atoms): 1,104 to 1,583 s each on 16 vCPUs (AMD EPYC).", "r²SCAN relaxation of the stack in our DFT code, 10 runs (369 atoms): 309 to 1,101 s each on 16 vCPUs (AMD EPYC, Intel Xeon)."]}